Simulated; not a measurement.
{"formula": "SrNiIO6", "space_group": "C2", "property": "band gap", "method": {"name": "HSE06, without phonons or spin–orbit coupling, but for the values that name the coupling", "program": "dft", "known_error": "In our tests on 44 magnetic insulators of 3d metals, HSE06 missed the measured gap, mostly an edge of absorption, by 0.7 eV on average, and was usually too wide."}, "notes": ["The least direct gap is taken within one spin.", "That is with the moments along c, and is only an estimate, since a magnet's band edges may be other states in the two methods.", "Coordinates of k are in the reciprocal axes of the conventional cell.", "The remaining notes are on the crystal's structure and ground state.", "r²SCAN can choose the wrong magnetic order, or give one to a crystal that really has none."], "caution": "The crystal's structure or ground state is in some doubt; see the notes after the results.", "structure": {"cell": {"a": 5.161, "b": 8.637, "c": 5.422, "beta": 91.46}, "sites": [["Sr", "2a", 0, 0, 0], ["Ni", "2b", 0, 0.6724, 0.5], ["I", "2b", 0, 0.3371, 0.5], ["O", "4c", 0.1216, 0.5077, 0.6946], ["O", "4c", 0.1726, 0.2009, 0.7109], ["O", "4c", 0.1935, 0.8225, 0.6864]], "relaxed_in": "r²SCAN", "starting_structure": "a calculated one from the Alexandria database"}, "values": {"band_gap_eV": 2.37, "gap_type": "indirect", "valence_top_at": "Γ", "conduction_bottom_at": "zone-boundary point k = (0, 1, 0.5)", "least_direct_gap_eV": 2.49, "least_direct_gap_at": "zone-boundary point k = (0, 1, 0.5)", "band_gap_with_spin_orbit_eV": 2.37}, "ground_state": {"method": "r²SCAN", "program": "dft", "energy_above_hull_meV_per_atom": 0, "band_gap_eV": 0.68, "band_gap_with_spin_orbit_eV": 0.68, "magnetic_order": "ferromagnetic", "kind_of_order_is_decided_in_this_method": false}, "notes_on_the_results": {"notes": ["Both edges belong to the majority spin.", "Spin–orbit coupling doesn't change the gap in r²SCAN on this structure, and so is taken not to change HSE06's.", "The remaining notes are on the crystal's structure and ground state.", "The magnetic order is undecided, since the lowest states are too close to rank with confidence.", "The gap depends on the order: in r²SCAN and on the same k-points, another state, with opposed spins and no net moment, has a gap that is 0.06 eV wider."]}, "run_times": {"this_property": ["HSE06 single point with band energies (9 atoms, 63 k-points, bands at 6 k-points, spin-polarised): 32 s on 16 vCPUs (Intel Xeon)."]}}